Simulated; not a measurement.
{"series": "A molecule breaks one of a surface atom's bonds (the etchant: HF; the surface: α-cristobalite SiO₂(101) with 4.9 single silanols per nm²; the site: 1; the bond: to *O (a back bond); the atom's end groups: Br; the atom's bonds to the solid: 3)", "what_changes": "the proton's relay", "about": "These values are gathered from the members' own records, and the series may have further members that aren't given here. A pair of members is compared in the methods that have both. The methods disagree on it if two put it in opposite orders, each by more than any stated margin, and it's otherwise too close to tell if one is within that margin. Signs are counted likewise. A percentage is null where the mean size is within the margin. Agreement between methods doesn't show that they're right.", "quantities": [{"quantity": "the barrier from the lowest earlier minimum on the surface to the saddle, in eV", "methods_and_checks": ["Plane-wave PAW DFT on slabs in VASP 6.6.1, with no zero-point terms. A learned potential proposed the structures, r²SCAN+rVV10 converged them, and any other method is a single point on those. Where 17 saddles from the same search were set against experiments, mostly for small molecules on silicon and metals, r²SCAN+rVV10's energy from the gas was off by 0.38 eV on average (70% of their mean size), and too low in 16. Against seven measured activation energies of eliminations from silanes, halodisilanes and germanes in the gas, r²SCAN+rVV10 with zero-point terms was off by 0.18 eV on average (8%), and missed our mark on the changes between like reactions (0.28 eV off, or about 100% of their mean size). On those molecules ωB97M-V (7%) and CCSD(T) (5%) met our marks. The highest step of one atom's removal didn't predict the measured activation energies of eight whole etches of Si and SiO₂, and missed our mark. Three of those, all by halogens or their atoms, had a stage for which no path to a stable product was found, and the other five were off by 0.8 eV on average (about 80%). These checks, and any counts of repeated searches, are from calculations in our DFT code, another code. The quickest 26 of 28 steps that were searched afresh in both codes had the same sort of outcome, though in one a search found only a part of the path. Their r²SCAN+rVV10 barriers and other energies differed by a mean 0.018 eV (under 2%), and by at most 0.05 eV but for two reaction energies (0.13 and 0.28 eV), whose searches probably found different products. The other 2 weren't compared. RPBE has no dispersion term, so can put a state that dispersion binds, as it does a large adsorbed molecule, far too high. The methods' agreement is therefore also counted without it. A value “on a cluster” is a hybrid's on the slab, corrected to the named method on a cluster that is cut from it, and so isn't independent of that hybrid's."], "members": [{"member": "H₂O", "r²SCAN+rVV10": 1.44, "CCSD(T) on a cluster": 1.61, "HSE06-D3(BJ)": 1.54, "rev-vdW-DF2": 1.5, "RPBE": 1.79, "ωB97M-V on a cluster": 1.49}, {"member": "none", "r²SCAN+rVV10": 1.66, "HSE06-D3(BJ)": 1.74, "rev-vdW-DF2": 1.58, "RPBE": 1.8}], "agreement": {"margin": 0.03, "all methods but CCSD(T) on a cluster and RPBE and ωB97M-V on a cluster": {"on_each_member's_sign": {"agree": 2, "disagree": 0}, "on_each_pair's_order": {"agree": 1, "disagree": 0}}, "all methods": {"on_each_member's_sign": {"agree": 2, "disagree": 0}, "on_each_pair's_order": {"agree": 0, "disagree": 0, "too_close_to_tell": 1}}, "HSE06-D3(BJ) against r²SCAN+rVV10": {"on_each_member's_sign": {"agree": 2, "disagree": 0}, "on_each_pair's_order": {"agree": 1, "disagree": 0}, "mean_difference": 0.09, "mean_absolute_difference_as_percent_of_the_mean_size": 5.8, "mean_absolute_difference_in_changes_between_members_as_percent_of_their_mean_size": 9.1}, "rev-vdW-DF2 against r²SCAN+rVV10": {"on_each_member's_sign": {"agree": 2, "disagree": 0}, "on_each_pair's_order": {"agree": 1, "disagree": 0}, "mean_difference": -0.01, "mean_absolute_difference_as_percent_of_the_mean_size": 4.5, "mean_absolute_difference_in_changes_between_members_as_percent_of_their_mean_size": 63.6}, "RPBE against r²SCAN+rVV10": {"on_each_member's_sign": {"agree": 2, "disagree": 0}, "on_each_pair's_order": {"agree": 0, "disagree": 0, "too_close_to_tell": 1}, "mean_difference": 0.245, "mean_absolute_difference_as_percent_of_the_mean_size": 15.8, "mean_absolute_difference_in_changes_between_members_as_percent_of_their_mean_size": 95.5}}}, {"quantity": "the largest rise on the whole way from the reactants to the products, any desorption included, in eV", "methods_and_checks": ["Plane-wave PAW DFT on slabs in VASP 6.6.1, with no zero-point terms. A learned potential proposed the structures, r²SCAN+rVV10 converged them, and any other method is a single point on those. Where 17 saddles from the same search were set against experiments, mostly for small molecules on silicon and metals, r²SCAN+rVV10's energy from the gas was off by 0.38 eV on average (70% of their mean size), and too low in 16. Against seven measured activation energies of eliminations from silanes, halodisilanes and germanes in the gas, r²SCAN+rVV10 with zero-point terms was off by 0.18 eV on average (8%), and missed our mark on the changes between like reactions (0.28 eV off, or about 100% of their mean size). On those molecules ωB97M-V (7%) and CCSD(T) (5%) met our marks. The highest step of one atom's removal didn't predict the measured activation energies of eight whole etches of Si and SiO₂, and missed our mark. Three of those, all by halogens or their atoms, had a stage for which no path to a stable product was found, and the other five were off by 0.8 eV on average (about 80%). These checks, and any counts of repeated searches, are from calculations in our DFT code, another code. The quickest 26 of 28 steps that were searched afresh in both codes had the same sort of outcome, though in one a search found only a part of the path. Their r²SCAN+rVV10 barriers and other energies differed by a mean 0.018 eV (under 2%), and by at most 0.05 eV but for two reaction energies (0.13 and 0.28 eV), whose searches probably found different products. The other 2 weren't compared. RPBE has no dispersion term, so can put a state that dispersion binds, as it does a large adsorbed molecule, far too high. The methods' agreement is therefore also counted without it. A value “on a cluster” is a hybrid's on the slab, corrected to the named method on a cluster that is cut from it, and so isn't independent of that hybrid's."], "members": [{"member": "H₂O", "note": "It includes the relay's own desorption. In r²SCAN+rVV10 its surface after the step lies 1.03 eV above the lowest product found, so a better way to the gas may need up to that much less.", "r²SCAN+rVV10": 1.98, "CCSD(T) on a cluster": 1.92, "HSE06-D3(BJ)": 2.02, "rev-vdW-DF2": 2.03, "RPBE": 2.03, "ωB97M-V on a cluster": 1.95}, {"member": "none", "r²SCAN+rVV10": 1.66, "HSE06-D3(BJ)": 1.74, "rev-vdW-DF2": 1.58, "RPBE": 1.8}], "agreement": {"margin": 0.03, "all methods but CCSD(T) on a cluster and RPBE and ωB97M-V on a cluster": {"on_each_member's_sign": {"agree": 2, "disagree": 0}, "on_each_pair's_order": {"agree": 1, "disagree": 0}}, "all methods": {"on_each_member's_sign": {"agree": 2, "disagree": 0}, "on_each_pair's_order": {"agree": 1, "disagree": 0}}, "HSE06-D3(BJ) against r²SCAN+rVV10": {"on_each_member's_sign": {"agree": 2, "disagree": 0}, "on_each_pair's_order": {"agree": 1, "disagree": 0}, "mean_difference": 0.06, "mean_absolute_difference_as_percent_of_the_mean_size": 3.3, "mean_absolute_difference_in_changes_between_members_as_percent_of_their_mean_size": 12.5}, "rev-vdW-DF2 against r²SCAN+rVV10": {"on_each_member's_sign": {"agree": 2, "disagree": 0}, "on_each_pair's_order": {"agree": 1, "disagree": 0}, "mean_difference": -0.015, "mean_absolute_difference_as_percent_of_the_mean_size": 3.6, "mean_absolute_difference_in_changes_between_members_as_percent_of_their_mean_size": 40.6}, "RPBE against r²SCAN+rVV10": {"on_each_member's_sign": {"agree": 2, "disagree": 0}, "on_each_pair's_order": {"agree": 1, "disagree": 0}, "mean_difference": 0.095, "mean_absolute_difference_as_percent_of_the_mean_size": 5.2, "mean_absolute_difference_in_changes_between_members_as_percent_of_their_mean_size": 28.1}}}, {"quantity": "the saddle's energy from the gas, in eV", "methods_and_checks": ["Plane-wave PAW DFT on slabs in VASP 6.6.1, with no zero-point terms. A learned potential proposed the structures, r²SCAN+rVV10 converged them, and any other method is a single point on those. Where 17 saddles from the same search were set against experiments, mostly for small molecules on silicon and metals, r²SCAN+rVV10's energy from the gas was off by 0.38 eV on average (70% of their mean size), and too low in 16. Against seven measured activation energies of eliminations from silanes, halodisilanes and germanes in the gas, r²SCAN+rVV10 with zero-point terms was off by 0.18 eV on average (8%), and missed our mark on the changes between like reactions (0.28 eV off, or about 100% of their mean size). On those molecules ωB97M-V (7%) and CCSD(T) (5%) met our marks. The highest step of one atom's removal didn't predict the measured activation energies of eight whole etches of Si and SiO₂, and missed our mark. Three of those, all by halogens or their atoms, had a stage for which no path to a stable product was found, and the other five were off by 0.8 eV on average (about 80%). These checks, and any counts of repeated searches, are from calculations in our DFT code, another code. The quickest 26 of 28 steps that were searched afresh in both codes had the same sort of outcome, though in one a search found only a part of the path. Their r²SCAN+rVV10 barriers and other energies differed by a mean 0.018 eV (under 2%), and by at most 0.05 eV but for two reaction energies (0.13 and 0.28 eV), whose searches probably found different products. The other 2 weren't compared. RPBE has no dispersion term, so can put a state that dispersion binds, as it does a large adsorbed molecule, far too high. The methods' agreement is therefore also counted without it. A value “on a cluster” is a hybrid's on the slab, corrected to the named method on a cluster that is cut from it, and so isn't independent of that hybrid's."], "members": [{"member": "H₂O", "r²SCAN+rVV10": 0.04, "CCSD(T) on a cluster": 0.42, "HSE06-D3(BJ)": 0.23, "rev-vdW-DF2": 0.2, "RPBE": 1.03, "ωB97M-V on a cluster": 0.25}, {"member": "none", "r²SCAN+rVV10": 0.94, "CCSD(T) on a cluster": 1.2, "HSE06-D3(BJ)": 1.06, "rev-vdW-DF2": 0.93, "RPBE": 1.4, "ωB97M-V on a cluster": 1.07}], "agreement": {"margin": 0.03, "all methods but CCSD(T) on a cluster and RPBE and ωB97M-V on a cluster": {"on_each_member's_sign": {"agree": 2, "disagree": 0}, "on_each_pair's_order": {"agree": 1, "disagree": 0}}, "all methods": {"on_each_member's_sign": {"agree": 2, "disagree": 0}, "on_each_pair's_order": {"agree": 1, "disagree": 0}}, "HSE06-D3(BJ) against r²SCAN+rVV10": {"on_each_member's_sign": {"agree": 2, "disagree": 0}, "on_each_pair's_order": {"agree": 1, "disagree": 0}, "mean_difference": 0.155, "mean_absolute_difference_as_percent_of_the_mean_size": 31.6, "mean_absolute_difference_in_changes_between_members_as_percent_of_their_mean_size": 7.8}, "rev-vdW-DF2 against r²SCAN+rVV10": {"on_each_member's_sign": {"agree": 2, "disagree": 0}, "on_each_pair's_order": {"agree": 1, "disagree": 0}, "mean_difference": 0.075, "mean_absolute_difference_as_percent_of_the_mean_size": 17.3, "mean_absolute_difference_in_changes_between_members_as_percent_of_their_mean_size": 18.9}, "CCSD(T) on a cluster against r²SCAN+rVV10": {"on_each_member's_sign": {"agree": 2, "disagree": 0}, "on_each_pair's_order": {"agree": 1, "disagree": 0}, "mean_difference": 0.32, "mean_absolute_difference_as_percent_of_the_mean_size": 65.3, "mean_absolute_difference_in_changes_between_members_as_percent_of_their_mean_size": 13.3}, "RPBE against r²SCAN+rVV10": {"on_each_member's_sign": {"agree": 2, "disagree": 0}, "on_each_pair's_order": {"agree": 1, "disagree": 0}, "mean_difference": 0.725, "mean_absolute_difference_as_percent_of_the_mean_size": 148.0, "mean_absolute_difference_in_changes_between_members_as_percent_of_their_mean_size": 58.9}, "ωB97M-V on a cluster against r²SCAN+rVV10": {"on_each_member's_sign": {"agree": 2, "disagree": 0}, "on_each_pair's_order": {"agree": 1, "disagree": 0}, "mean_difference": 0.17, "mean_absolute_difference_as_percent_of_the_mean_size": 34.7, "mean_absolute_difference_in_changes_between_members_as_percent_of_their_mean_size": 8.9}}}, {"quantity": "the adsorption energy, in eV", "methods_and_checks": ["Plane-wave PAW DFT on slabs in VASP 6.6.1, with no zero-point terms. A learned potential proposed the structures, r²SCAN+rVV10 converged them, and any other method is a single point on those. Where 17 saddles from the same search were set against experiments, mostly for small molecules on silicon and metals, r²SCAN+rVV10's energy from the gas was off by 0.38 eV on average (70% of their mean size), and too low in 16. Against seven measured activation energies of eliminations from silanes, halodisilanes and germanes in the gas, r²SCAN+rVV10 with zero-point terms was off by 0.18 eV on average (8%), and missed our mark on the changes between like reactions (0.28 eV off, or about 100% of their mean size). On those molecules ωB97M-V (7%) and CCSD(T) (5%) met our marks. The highest step of one atom's removal didn't predict the measured activation energies of eight whole etches of Si and SiO₂, and missed our mark. Three of those, all by halogens or their atoms, had a stage for which no path to a stable product was found, and the other five were off by 0.8 eV on average (about 80%). These checks, and any counts of repeated searches, are from calculations in our DFT code, another code. The quickest 26 of 28 steps that were searched afresh in both codes had the same sort of outcome, though in one a search found only a part of the path. Their r²SCAN+rVV10 barriers and other energies differed by a mean 0.018 eV (under 2%), and by at most 0.05 eV but for two reaction energies (0.13 and 0.28 eV), whose searches probably found different products. The other 2 weren't compared. RPBE has no dispersion term, so can put a state that dispersion binds, as it does a large adsorbed molecule, far too high. The methods' agreement is therefore also counted without it. A value “on a cluster” is a hybrid's on the slab, corrected to the named method on a cluster that is cut from it, and so isn't independent of that hybrid's."], "members": [{"member": "H₂O", "r²SCAN+rVV10": -1.4, "CCSD(T) on a cluster": -1.19, "HSE06-D3(BJ)": -1.31, "rev-vdW-DF2": -1.31, "RPBE": -0.76, "ωB97M-V on a cluster": -1.25}, {"member": "none", "r²SCAN+rVV10": -0.72, "HSE06-D3(BJ)": -0.68, "rev-vdW-DF2": -0.65, "RPBE": -0.4}], "agreement": {"margin": 0.03, "all methods but CCSD(T) on a cluster and RPBE and ωB97M-V on a cluster": {"on_each_member's_sign": {"agree": 2, "disagree": 0}, "on_each_pair's_order": {"agree": 1, "disagree": 0}}, "all methods": {"on_each_member's_sign": {"agree": 2, "disagree": 0}, "on_each_pair's_order": {"agree": 1, "disagree": 0}}, "HSE06-D3(BJ) against r²SCAN+rVV10": {"on_each_member's_sign": {"agree": 2, "disagree": 0}, "on_each_pair's_order": {"agree": 1, "disagree": 0}, "mean_difference": 0.065, "mean_absolute_difference_as_percent_of_the_mean_size": 6.1, "mean_absolute_difference_in_changes_between_members_as_percent_of_their_mean_size": 7.4}, "rev-vdW-DF2 against r²SCAN+rVV10": {"on_each_member's_sign": {"agree": 2, "disagree": 0}, "on_each_pair's_order": {"agree": 1, "disagree": 0}, "mean_difference": 0.08, "mean_absolute_difference_as_percent_of_the_mean_size": 7.5, "mean_absolute_difference_in_changes_between_members_as_percent_of_their_mean_size": 2.9}, "RPBE against r²SCAN+rVV10": {"on_each_member's_sign": {"agree": 2, "disagree": 0}, "on_each_pair's_order": {"agree": 1, "disagree": 0}, "mean_difference": 0.48, "mean_absolute_difference_as_percent_of_the_mean_size": 45.3, "mean_absolute_difference_in_changes_between_members_as_percent_of_their_mean_size": 47.1}}}, {"quantity": "the reaction energy, in eV", "methods_and_checks": ["Plane-wave PAW DFT on slabs in VASP 6.6.1, with no zero-point terms. A learned potential proposed the structures, r²SCAN+rVV10 converged them, and any other method is a single point on those. Where 17 saddles from the same search were set against experiments, mostly for small molecules on silicon and metals, r²SCAN+rVV10's energy from the gas was off by 0.38 eV on average (70% of their mean size), and too low in 16. Against seven measured activation energies of eliminations from silanes, halodisilanes and germanes in the gas, r²SCAN+rVV10 with zero-point terms was off by 0.18 eV on average (8%), and missed our mark on the changes between like reactions (0.28 eV off, or about 100% of their mean size). On those molecules ωB97M-V (7%) and CCSD(T) (5%) met our marks. The highest step of one atom's removal didn't predict the measured activation energies of eight whole etches of Si and SiO₂, and missed our mark. Three of those, all by halogens or their atoms, had a stage for which no path to a stable product was found, and the other five were off by 0.8 eV on average (about 80%). These checks, and any counts of repeated searches, are from calculations in our DFT code, another code. The quickest 26 of 28 steps that were searched afresh in both codes had the same sort of outcome, though in one a search found only a part of the path. Their r²SCAN+rVV10 barriers and other energies differed by a mean 0.018 eV (under 2%), and by at most 0.05 eV but for two reaction energies (0.13 and 0.28 eV), whose searches probably found different products. The other 2 weren't compared. RPBE has no dispersion term, so can put a state that dispersion binds, as it does a large adsorbed molecule, far too high. The methods' agreement is therefore also counted without it. A value “on a cluster” is a hybrid's on the slab, corrected to the named method on a cluster that is cut from it, and so isn't independent of that hybrid's. A relay comes back unchanged, so it can't change this energy. Any differences here only show which forms of the surface and the product each case's search found."], "members": [{"member": "H₂O", "note": "It's to the lowest product found, which is at another bond or site than the path. The path's own is +0.58 eV in r²SCAN+rVV10.", "r²SCAN+rVV10": -0.45, "HSE06-D3(BJ)": -0.3, "rev-vdW-DF2": -0.36, "RPBE": 0.0}, {"member": "none", "note": "It's to the lowest product found, which is at another bond or site than the path. The path's own is +0.60 eV in r²SCAN+rVV10.", "r²SCAN+rVV10": -0.45, "HSE06-D3(BJ)": -0.3, "rev-vdW-DF2": -0.34, "RPBE": -0.08}], "agreement": {"margin": 0.03, "all methods but RPBE": {"on_each_member's_sign": {"agree": 2, "disagree": 0}, "on_each_pair's_order": {"agree": 0, "disagree": 0, "too_close_to_tell": 1}}, "all methods": {"on_each_member's_sign": {"agree": 1, "disagree": 0, "too_close_to_tell": 1}, "on_each_pair's_order": {"agree": 0, "disagree": 0, "too_close_to_tell": 1}}, "HSE06-D3(BJ) against r²SCAN+rVV10": {"on_each_member's_sign": {"agree": 2, "disagree": 0}, "on_each_pair's_order": {"agree": 0, "disagree": 0, "too_close_to_tell": 1}, "mean_difference": 0.15, "mean_absolute_difference_as_percent_of_the_mean_size": 33.3, "mean_absolute_difference_in_changes_between_members_as_percent_of_their_mean_size": null}, "rev-vdW-DF2 against r²SCAN+rVV10": {"on_each_member's_sign": {"agree": 2, "disagree": 0}, "on_each_pair's_order": {"agree": 0, "disagree": 0, "too_close_to_tell": 1}, "mean_difference": 0.1, "mean_absolute_difference_as_percent_of_the_mean_size": 22.2, "mean_absolute_difference_in_changes_between_members_as_percent_of_their_mean_size": null}, "RPBE against r²SCAN+rVV10": {"on_each_member's_sign": {"agree": 1, "disagree": 0, "too_close_to_tell": 1}, "on_each_pair's_order": {"agree": 0, "disagree": 0, "too_close_to_tell": 1}, "mean_difference": 0.41, "mean_absolute_difference_as_percent_of_the_mean_size": 91.1, "mean_absolute_difference_in_changes_between_members_as_percent_of_their_mean_size": null}}}]}